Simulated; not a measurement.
{"formula": "LiGaSe2", "space_group": "Pna2_1", "property": "lattice thermal conductivity", "of": {"temperature_K": 600}, "method": {"name": "the phonons' Boltzmann equation with three-phonon, four-phonon and isotope scattering, and wave-like tunnelling between branches, on forces from r²SCAN", "program": "The DFT code, phono3py 4.13 and FourPhonon 1.3, with our own scripts for the force constants", "known_error": "In our test of r²SCAN near 300 K on 44 crystals that are bonded in three dimensions, it lay typically 13% above single crystals' measured values and 50% above polycrystals', and one in ten was off by a factor of 2."}, "notes": ["The conductivity is a mean over directions, for the perfect lattice as it is at 0 K, whether or not that survives to this temperature.", "The force constants were fitted to the forces in 86 randomly displaced supercells, with Born charges found by perturbation theory with r²SCAN.", "The strongest bonds set the cubic forces' share, which says little of a loosely held atom.", "The carriers' medians are weighted by the heat that each mode carries, and that of the free path needn't be the product of the other two. These medians follow whichever modes still carry the heat, so more scattering can raise them.", "Branches are counted from the lowest at each wavevector.", "The phonons' mesh has 441 wavevectors, and a listed mode's share of the heat is that of all its equivalent wavevectors together. The modes nearest Γ also stand for the longer waves that the mesh misses, so their shares, and those of the lowest frequencies, depend on the mesh. The four-phonon rates are sampled at random, so the lifetime and share of a mode that is scattered mostly that way can be far off.", "Tunnelling between branches is in the conductivity, and is left out of the shares of the heat and of the medians.", "An element's sites are numbered in the order in which the structure lists them.", "Wavevectors q are in the reciprocal axes of the conventional cell.", "The remaining notes are on the crystal's structure and ground state.", "The gap in r²SCAN is typically 20 to 30% too narrow, by our tests."], "values": {"conductivity_W_per_m_K": 3.4, "conductivity_by_axis_W_per_m_K": {"a": 3.3, "b": 3.1, "c": 3.7}, "isotopically_pure_conductivity_W_per_m_K": 3.4, "conductivity_in_100_nm_grains_W_per_m_K": 2.1, "conductivity_by_axis_within_one_100_nm_grain_W_per_m_K": {"a": 2.1, "b": 1.9, "c": 2.3}, "frequency_below_which_heat_is_carried_in_100_nm_grains_cm-1": {"50%": 44, "90%": 96}, "percent_of_heat_by_the_lowest_three_branches_in_100_nm_grains": 66, "lattice_thermal_diffusivity_mm2_per_s": 2.0, "isochoric_heat_capacity_MJ_per_m3_K": 1.72, "heat_carriers": {"median_free_path_nm": 57, "median_speed_km_per_s": 1.9, "median_lifetime_ps": 29, "percent_of_heat_capacity_that_carries_half_the_heat": 0.85}, "frequency_below_which_heat_is_carried_cm-1": {"50%": 36, "90%": 83}, "percent_of_heat_by_frequency_cm-1": {"0 to 20": 16, "20 to 40": 44, "40 to 60": 24, "60 to 80": 6, "80 to 100": 6, "100 to 120": 3, "over 120": 2}, "percent_of_heat_by_branch": {"1": 27, "2": 30, "3": 21, "4": 4, "5": 2, "6": 2, "7 to 48": 14}, "modes_that_carry_the_most_heat": [{"branch": 3, "at": "q = (0, 0, 1/9)", "equivalent_wavevectors": 2, "frequency_cm-1": 25, "speed_km_per_s": 4.2, "lifetime_ps": 63, "percent_of_heat": 2.9}, {"branch": 2, "at": "q = (1/7, 1/7, 1/9)", "equivalent_wavevectors": 8, "frequency_cm-1": 24, "speed_km_per_s": 2.3, "lifetime_ps": 55, "percent_of_heat": 2.6}, {"branch": 3, "at": "q = (0, 1/7, 1/9)", "equivalent_wavevectors": 4, "frequency_cm-1": 31, "speed_km_per_s": 3.7, "lifetime_ps": 37, "percent_of_heat": 2.4}, {"branch": 3, "at": "q = (1/7, 1/7, 1/9)", "equivalent_wavevectors": 8, "frequency_cm-1": 41, "speed_km_per_s": 3.5, "lifetime_ps": 20, "percent_of_heat": 2.2}, {"branch": 3, "at": "q = (1/7, 1/7, 0)", "equivalent_wavevectors": 4, "frequency_cm-1": 36, "speed_km_per_s": 3.7, "lifetime_ps": 30, "percent_of_heat": 2.1}, {"branch": 3, "at": "q = (1/7, 0, 1/9)", "equivalent_wavevectors": 4, "frequency_cm-1": 33, "speed_km_per_s": 3.6, "lifetime_ps": 31, "percent_of_heat": 2.0}, {"branch": 2, "at": "q = (1/7, 0, 1/9)", "equivalent_wavevectors": 4, "frequency_cm-1": 21, "speed_km_per_s": 2.5, "lifetime_ps": 61, "percent_of_heat": 1.9}, {"branch": 2, "at": "q = (0, 0, 1/9)", "equivalent_wavevectors": 2, "frequency_cm-1": 12, "speed_km_per_s": 2.1, "lifetime_ps": 180, "percent_of_heat": 1.9}], "heat_capacity_weighted_anharmonic_linewidth_percent_of_frequency": 3.3, "that_linewidth_without_four_phonon_scattering_percent": 1.2, "cubic_forces_at_classical_thermal_displacements_percent_of_harmonic": 30, "four_phonon_percent_of_heat_carrying_phonons_scattering": 23, "tunnelling_percent_of_conductivity": 4}, "structure": {"cell": {"a": 6.878, "b": 8.278, "c": 6.591}, "sites": [["Li", "4a", 0.0875, 0.1218, 0], ["Ga", "4a", 0.0729, 0.626, 0.0032], ["Se", "4a", 0.0662, 0.6184, 0.3704], ["Se", "4a", 0.0937, 0.1346, 0.3871]], "relaxed_in": "r²SCAN", "starting_structure": "a measured one from the Crystallography Open Database"}, "ground_state": {"method": "r²SCAN", "program": "dft", "energy_above_hull_meV_per_atom": 0, "magnetic_order": "none"}, "notes_on_the_results": {"notes": ["The conductivity would be 33% higher without four-phonon scattering, and unchanged in the relaxation-time approximation.", "Our own correction for the longest sound waves, which phono3py's mesh samples poorly, gives 13% of the conductivity.", "The grains' walls are taken to scatter every phonon. The conductivity in grains includes 0.15 W/(m K) of tunnelling, which was calculated again with the walls' scattering added to the modes' widths. The values by axis within one grain include tunnelling.", "Tunnelling isn't calculated again for the mean values without four-phonon scattering and with one isotope of each element, but is held at 0.15 W/(m K).", "By the fitted force constants, the lowest optical mode at Γ is 54 cm⁻¹, with 71% of its kinetic energy on Se (43% on Se2 and 28% on Se1) and 26% on Ga; and the lowest mode of the waves that double the cell, at q = (0, 0, 1/2), is 42 cm⁻¹, moving the atoms mostly along a, with 68% of its kinetic energy on Se (35% on Se1 and 33% on Se2) and 29% on Ga. A mode can be low because its atoms are heavy, so these shares needn't show which atom is held most loosely.", "A separate calculation of its harmonic spectrum, by frozen waves, found no imaginary mode at its own wavevectors."]}, "run_times": {"this_property": ["Drawing of randomly displaced supercells: 2 s on 4 vCPUs (Intel Xeon).", "r²SCAN single point, 61 runs: from 18 s (48 atoms, 6 k-points) to 3.9 min (80 atoms, 12 k-points) on 4 vCPUs, summing to 58 min.", "r²SCAN single point, 25 runs: from 9 s (64 atoms, 4 k-points) to 36 s (80 atoms, 2×2×2 k-mesh) on 16 vCPUs, summing to 7.7 min.", "r²SCAN single point, 4 runs (80 atoms): from 3 s (6 k-points) to 4 s (9 k-points) on one H100 GPU, summing to 14 s.", "r²SCAN DFPT permittivity and Born charges with their ground state (16 atoms, 48 k-points, further k-points of its own for the field's response): 26 s on 16 vCPUs (AMD EPYC).", "phono3py and FourPhonon, phonon Boltzmann transport with three-phonon scattering and randomly sampled four-phonon processes, after a fit of force constants to given forces (16 atoms, 441 three-phonon q-points): 3.6 min on 16 vCPUs (AMD EPYC).", "Together these used 7.0 vCPU-hours and 14 s of an H100."]}}